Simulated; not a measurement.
{"formula": "Sr2ZrVO6", "space_group": "Pnma", "property": "altermagnetism and spin splitting", "method": {"name": "r²SCAN+U (U = 1 eV on V)", "program": "dft", "known_error": "Its classing of a given order agreed with a second analysis for all 137 antiferromagnets in our tests, so it is as sure as the calculated order and structure."}, "notes": ["In the calculated order, spins are opposed in half of the V–V pairs at 5.63 Å and in 1/3 at 5.66 Å. The real crystal's pattern can be another.", "The remaining notes are on the crystal's structure and ground state.", "r²SCAN+U can choose the wrong magnetic order, or give one to a crystal that really has none.", "A U can give moments to a compound with one d electron that really has none, as it does the metal SrVO₃, and VO₂, whose ions really pair."], "caution": "The crystal's structure or ground state is in some doubt; see the notes after the results.", "values": {"is_altermagnet": false, "largest_spin_moment_within_a_sphere_μB": 0.76, "best_other_order_less_best_altermagnet_meV_per_magnetic_atom": -14}, "structure": {"cell": {"a": 11.258, "b": 8.061, "c": 5.638}, "sites": [["Sr", "8d", 0.1243, 0.0003, 0.2464], ["Zr", "4c", 0.3753, 0.25, 0.2473], ["V", "4c", 0.1259, 0.25, 0.7459], ["O", "4c", 0.0004, 0.25, 0.5296], ["O", "4c", 0.0074, 0.25, 0.0073], ["O", "4c", 0.2406, 0.25, 0.4871], ["O", "4c", 0.2462, 0.25, 0.9684], ["O", "8d", 0.1252, 0.006, 0.7393]], "relaxed_in": "r²SCAN+U (U = 1 eV on V)", "starting_structure": "a calculated one from the Materials Project"}, "ground_state": {"method": "r²SCAN+U", "program": "dft", "energy_above_hull_meV_per_atom": 26, "magnetic_order": "antiferromagnetic"}, "notes_on_the_results": {"notes": ["It isn't an altermagnet, since an inversion takes one spin's atoms to the other's, which makes the two spins' bands the same at every k-point. Of the orders that were searched, the best altermagnet lies 14 meV per V higher. That compares the best order of each sort on the structure and k-points of the search's rougher runs, and so leaves out what each gains by relaxing. The two oppose about the same shares of the near pairs of spins, so a list of orders by those shares may show them as one.", "The remaining notes are on the crystal's structure and ground state.", "Another structure of this formula, one from the Materials Project in space group P2_1/m, lies 8 meV per atom below the crystal."]}}